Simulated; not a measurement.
{"material": "amorphous Ta₀.₆Ga₀.₄O₂.₁ on Si", "family": "amorphous insulators on silicon, germanium and other cubic channels", "design": {"channel": "Si", "host": "Ta", "guest": "Ga", "share": 0.4, "nitrogen": 0}, "what": "one periodic stack of amorphous Ta₀.₆Ga₀.₄O₂.₁ and Si(001), with two interfaces", "formula": "Ga15Ta23O96Si88", "method": "A stack is periodic, with two abrupt interfaces on Si(001), and has no native oxide, interlayer, hydrogen or fixed charge. The insulator has just enough extra anions to take the electrons of the faces' cut bonds. The insulator was melted and quenched between the faces by the learned potential PET-MAD, with every mass set to 25 u, under restraints that keep the channel whole, its back bonds free of anions, the anions apart and the film unpolarised. Then r²SCAN relaxed it for up to about eight steps at one k-point, with the channel's inner planes held, and lined up the two sides by the potentials at their atoms. The insulator's edges are medians over 6 cells of the glass alone, which PET-MAD quenched and r²SCAN relaxed. They are from PBE0 with 1/ε∞ of exact exchange, in one snapshot of PET-MAD's zero-point and 300 K vibrations. The channel's edges are HSE06's at r²SCAN's lattice, with the valence edge raised as spin–orbit coupling raises r²SCAN's. The code is our DFT code, but for the channel's lattice and spin–orbit shift and the glass's ε∞, which are VASP's.", "check_against_measurements": {"summary": "This method failed its check, against internal photoemission from one group on 12 channels and photoemission from seven groups on silicon. Between channels, a change in the insulator's conduction edge over the channel's valence edge was 0.68 eV off (root mean square), where 0.5 was allowed and predicting no change gives 0.70. A change of insulator was 0.69 eV off for electrons, against 0.64, and 0.87 for holes, against 0.92. Without silica, both were about twice as far off as predicting no change. Against internal photoemission, the conduction edges of insulators other than silica lay 0.5 eV too low on silicon, on average, and 0.5 eV too high on germanium. Barriers for holes were 0.7 eV too high on average, and Al₂O₃'s and HfO₂'s on silicon 0.9 to 2.3 eV too high. Nine of the alloy channels weren't compared, SiGe among them. The channel's gap, which the barrier for electrons subtracts, is unchecked, as are the density, the permittivity and the bonds.", "properties": {}}, "caveats": ["The potential feels no long-range field, and it sets where the ions near the interface end up, and so the interface's dipole. Melting eight pairs again in r²SCAN moved their mean barriers by up to 0.7 eV, and the standard errors leave that out.", "A stack has a gap if r²SCAN gives it over 0.3 eV at its one k-point. The others are averaged in, and the mean is unsound if they are the majority.", "By our own rule, a cell is partly crystallised if its cations' strongest Bragg peak is over half a perfect crystal's. Glassy ones have 0.15 to 0.4 of it, and some lie between.", "The hybrid's gaps of these glasses can miss those of real films by about 2 eV either way. Silica's is 9.9 eV against a measured 8.9 (Afanas'ev and Stesmans, 2000)."], "against_photoemission": "This very pair wasn't compared. In the check's Ta₂O₅ on Si, the barrier for holes is 0.53 eV above one group's measured value. This design may miss by another amount.", "this_stack": {"electron_barrier_ev": 0.929, "hole_barrier_ev": 4.006, "r2scan_gap_at_one_k_point_ev": 0.99}, "mean_of_all_stacks": {"electron_barrier_ev": 0.589, "hole_barrier_ev": 4.351, "percent_with_a_gap": 80.0}, "partly_crystallised": false, "strongest_bragg_peak_of_the_cations": 0.271, "mean_atom_of_the_channel_faces": {"bonds_to_insulator_anions": 2.062, "bonds_to_insulator_cations": 0.0, "bonds_along_the_face": 0.0, "share_with_under_four_bonds": 0.0}, "largest_force_left_ev_angstrom": 0.104, "quench_ps": 14.1, "structure_from_learned_potential": {"lattice_angstrom": [[10.88, 0.0, 0.0], [0.0, 10.88, 0.0], [0.0, 0.0, 32.294]], "sites_fractional": [["Si", 0.9586, 0.9615, 0.4193], ["Si", 0.2629, 0.2694, 0.4233], ["Si", 0.0177, 0.5215, 0.4241], ["Si", 0.2221, 0.7312, 0.4201], ["Si", 0.5132, 0.0275, 0.4213], ["Si", 0.7155, 0.2385, 0.4232], ["Si", 0.4805, 0.4651, 0.4214], ["Si", 0.738, 0.7641, 0.4152], ["Si", 0.121, 0.3769, 0.3811], ["Si", 0.3674, 0.128, 0.3796], ["Si", 0.1155, 0.8711, 0.3783], ["Si", 0.3748, 0.6223, 0.3826], ["Si", 0.6163, 0.3677, 0.3758], ["Si", 0.8682, 0.1287, 0.3832], ["Si", 0.6108, 0.8845, 0.3756], ["Si", 0.8639, 0.617, 0.3814], ["Si", 0.9973, 0.249, 0.3394], ["Si", 0.246, 0.9979, 0.3381], ["Si", 0.9917, 0.7426, 0.3372], ["Si", 0.2496, 0.4993, 0.3382], ["Si", 0.4927, 0.2439, 0.3352], ["Si", 0.7495, 0.0038, 0.337], ["Si", 0.4934, 0.747, 0.3373], ["Si", 0.7466, 0.4949, 0.3371], ["Si", 0.125, 0.125, 0.2948], ["Si", 0.375, 0.375, 0.2948], ["Si", 0.125, 0.625, 0.2948], ["Si", 0.375, 0.875, 0.2948], ["Si", 0.625, 0.125, 0.2948], ["Si", 0.875, 0.375, 0.2948], ["Si", 0.625, 0.625, 0.2948], ["Si", 0.875, 0.875, 0.2948], ["Si", 0.0, 0.0, 0.2527], ["Si", 0.25, 0.25, 0.2527], ["Si", 0.0, 0.5, 0.2527], ["Si", 0.25, 0.75, 0.2527], ["Si", 0.5, 0.0, 0.2527], ["Si", 0.75, 0.25, 0.2527], ["Si", 0.5, 0.5, 0.2527], ["Si", 0.75, 0.75, 0.2527], ["Si", 0.125, 0.375, 0.2106], ["Si", 0.375, 0.125, 0.2106], ["Si", 0.125, 0.875, 0.2106], ["Si", 0.375, 0.625, 0.2106], ["Si", 0.625, 0.375, 0.2106], ["Si", 0.875, 0.125, 0.2106], ["Si", 0.625, 0.875, 0.2106], ["Si", 0.875, 0.625, 0.2106], ["Si", 0.0, 0.25, 0.1684], ["Si", 0.25, 0.0, 0.1684], ["Si", 0.0, 0.75, 0.1684], ["Si", 0.25, 0.5, 0.1684], ["Si", 0.5, 0.25, 0.1684], ["Si", 0.75, 0.0, 0.1684], ["Si", 0.5, 0.75, 0.1684], ["Si", 0.75, 0.5, 0.1684], ["Si", 0.125, 0.125, 0.1263], ["Si", 0.375, 0.375, 0.1263], ["Si", 0.125, 0.625, 0.1263], ["Si", 0.375, 0.875, 0.1263], ["Si", 0.625, 0.125, 0.1263], ["Si", 0.875, 0.375, 0.1263], ["Si", 0.625, 0.625, 0.1263], ["Si", 0.875, 0.875, 0.1263], ["Si", 0.0021, 0.9944, 0.0816], ["Si", 0.2565, 0.2432, 0.0833], ["Si", 0.9971, 0.5053, 0.0862], ["Si", 0.2436, 0.7545, 0.0868], ["Si", 0.5015, 0.9974, 0.0815], ["Si", 0.7516, 0.2481, 0.0833], ["Si", 0.5059, 0.4952, 0.0848], ["Si", 0.7517, 0.7488, 0.0821], ["Si", 0.1268, 0.3782, 0.0487], ["Si", 0.379, 0.1217, 0.036], ["Si", 0.1223, 0.8592, 0.0386], ["Si", 0.3734, 0.6278, 0.0511], ["Si", 0.6292, 0.3747, 0.0398], ["Si", 0.876, 0.121, 0.0401], ["Si", 0.6208, 0.8642, 0.0374], ["Si", 0.8868, 0.6312, 0.0408], ["Si", 0.9882, 0.2791, 0.0065], ["Si", 0.2725, 0.9632, 0.9982], ["Si", 0.059, 0.7083, 0.9812], ["Si", 0.2503, 0.5091, 0.0099], ["Si", 0.5308, 0.2328, 0.9944], ["Si", 0.7275, 0.0155, 0.9986], ["Si", 0.4655, 0.744, 0.9999], ["Si", 0.78, 0.4836, 0.0009], ["O", 0.3492, 0.9959, 0.8027], ["Ga", 0.2597, 0.1529, 0.6863], ["O", 0.0132, 0.6297, 0.8665], ["O", 0.9186, 0.208, 0.6068], ["O", 0.1921, 0.4601, 0.8239], ["O", 0.9881, 0.8938, 0.5573], ["Ga", 0.8971, 0.4716, 0.6329], ["Ta", 0.6823, 0.6992, 0.6283], ["O", 0.1305, 0.2588, 0.6731], ["O", 0.4868, 0.6317, 0.9656], ["O", 0.5637, 0.1459, 0.792], ["O", 0.6336, 0.3233, 0.545], ["O", 0.034, 0.6247, 0.5369], ["O", 0.5629, 0.5662, 0.5384], ["Ta", 0.0548, 0.2611, 0.9065], ["O", 0.2053, 0.2238, 0.8874], ["Ta", 0.6788, 0.4378, 0.5053], ["O", 0.0977, 0.8042, 0.9435], ["O", 0.6285, 0.1215, 0.9827], ["O", 0.0043, 0.2782, 0.7552], ["O", 0.2118, 0.2129, 0.4659], ["Ga", 0.5495, 0.1992, 0.8924], ["Ta", 0.4957, 0.2412, 0.6269], ["O", 0.036, 0.5382, 0.7527], ["O", 0.1692, 0.6059, 0.9818], ["O", 0.2288, 0.7484, 0.77], ["O", 0.8144, 0.408, 0.8836], ["O", 0.4227, 0.5416, 0.7821], ["O", 0.3697, 0.1402, 0.6435], ["O", 0.7506, 0.3746, 0.6288], ["O", 0.5601, 0.5842, 0.6273], ["O", 0.2006, 0.0191, 0.9576], ["O", 0.6671, 0.7223, 0.7543], ["O", 0.9756, 0.263, 0.8529], ["Ga", 0.7054, 0.3844, 0.8411], ["O", 0.9855, 0.0976, 0.9146], ["Ga", 0.7173, 0.1591, 0.7713], ["O", 0.669, 0.5491, 0.8211], ["O", 0.2613, 0.6827, 0.8542], ["O", 0.4353, 0.3606, 0.5928], ["Ta", 0.179, 0.1832, 0.526], ["O", 0.8328, 0.6249, 0.6392], ["Ta", 0.6596, 0.7307, 0.5162], ["O", 0.7924, 0.6633, 0.8809], ["O", 0.5599, 0.4812, 0.4636], ["O", 0.7892, 0.1051, 0.5411], ["O", 0.0269, 0.4342, 0.5993], ["O", 0.3685, 0.3723, 0.4342], ["Ta", 0.0769, 0.4038, 0.7189], ["O", 0.851, 0.8588, 0.4237], ["O", 0.5001, 0.8097, 0.5217], ["O", 0.1422, 0.367, 0.5255], ["O", 0.2734, 0.8009, 0.4609], ["O", 0.3817, 0.1472, 0.728], ["Ta", 0.6154, 0.6971, 0.8598], ["O", 0.6361, 0.159, 0.6074], ["O", 0.374, 0.8564, 0.9836], ["Ga", 0.0743, 0.271, 0.6172], ["Ga", 0.9118, 0.7572, 0.8487], ["Ga", 0.7719, 0.8793, 0.7819], ["O", 0.5142, 0.298, 0.9464], ["O", 0.6335, 0.8195, 0.6664], ["Ga", 0.5871, 0.8264, 0.7193], ["O", 0.7816, 0.9537, 0.9552], ["O", 0.6197, 0.127, 0.4357], ["Ta", 0.9014, 0.9844, 0.5201], ["Ta", 0.286, 0.1163, 0.8433], ["O", 0.9504, 0.64, 0.9551], ["Ta", 0.9679, 0.1847, 0.8017], ["Ga", 0.6002, 0.5702, 0.7694], ["O", 0.6853, 0.0919, 0.888], ["O", 0.7848, 0.2835, 0.8034], ["O", 0.6175, 0.8298, 0.9024], ["Ga", 0.4684, 0.5228, 0.5827], ["O", 0.2363, 0.378, 0.7387], ["Ta", 0.3512, 0.887, 0.5048], ["O", 0.665, 0.4698, 0.7293], ["Ga", 0.0955, 0.7654, 0.5594], ["Ta", 0.091, 0.9578, 0.9157], ["Ta", 0.7492, 0.9393, 0.898], ["O", 0.9866, 0.9815, 0.4683], ["Ta", 0.7728, 0.2394, 0.578], ["O", 0.8521, 0.3759, 0.542], ["O", 0.0791, 0.7829, 0.7118], ["O", 0.1936, 0.9693, 0.8719], ["O", 0.9278, 0.7799, 0.7913], ["O", 0.7406, 0.2096, 0.7175], ["O", 0.658, 0.7293, 0.4562], ["O", 0.9259, 0.8902, 0.8852], ["O", 0.0471, 0.4445, 0.9087], ["O", 0.2473, 0.8073, 0.5429], ["O", 0.4198, 0.1039, 0.8794], ["O", 0.4256, 0.8759, 0.7314], ["Ga", 0.0497, 0.7012, 0.7602], ["O", 0.7753, 0.8661, 0.5103], ["O", 0.0706, 0.2556, 0.9655], ["O", 0.5518, 0.3203, 0.674], ["O", 0.1197, 0.629, 0.4344], ["O", 0.9772, 0.4669, 0.4692], ["O", 0.0234, 0.1285, 0.5256], ["O", 0.563, 0.3464, 0.8683], ["O", 0.6441, 0.9627, 0.7504], ["O", 0.5321, 0.5863, 0.8912], ["O", 0.8488, 0.0501, 0.787], ["O", 0.0932, 0.7223, 0.6147], ["Ta", 0.8783, 0.5404, 0.9123], ["O", 0.903, 0.4061, 0.6878], ["Ta", 0.4568, 0.4809, 0.9347], ["O", 0.745, 0.3219, 0.4641], ["Ta", 0.0033, 0.4614, 0.5278], ["O", 0.8816, 0.3747, 0.99], ["O", 0.2909, 0.0446, 0.5231], ["O", 0.7716, 0.5866, 0.5104], ["O", 0.1161, 0.1097, 0.8101], ["O", 0.1906, 0.2067, 0.5838], ["Ta", 0.7216, 0.3565, 0.6911], ["Ga", 0.3503, 0.6894, 0.8057], ["Ga", 0.3152, 0.4013, 0.7874], ["O", 0.3517, 0.4377, 0.9809], ["O", 0.3044, 0.7379, 0.6712], ["O", 0.3121, 0.5747, 0.5971], ["O", 0.3357, 0.2541, 0.8133], ["O", 0.4485, 0.9731, 0.4618], ["O", 0.2083, 0.9949, 0.6987], ["O", 0.7419, 0.5224, 0.9532], ["Ta", 0.4606, 0.0409, 0.7624], ["O", 0.7404, 0.8473, 0.8372], ["O", 0.692, 0.7643, 0.5764], ["Ta", 0.1738, 0.5466, 0.8711], ["Ta", 0.2424, 0.8375, 0.7142], ["Ta", 0.2094, 0.6267, 0.6382], ["O", 0.4994, 0.7533, 0.8214], ["O", 0.3125, 0.4845, 0.9041], ["O", 0.1342, 0.5121, 0.6728]]}, "structure_after_r2scan": {"lattice_angstrom": [[10.88, 0.0, 0.0], [0.0, 10.88, 0.0], [0.0, 0.0, 32.294]], "sites_fractional": [["Si", 0.9626, 0.9674, 0.4186], ["Si", 0.2682, 0.2676, 0.422], ["Si", 0.0261, 0.5247, 0.4189], ["Si", 0.2278, 0.7344, 0.421], ["Si", 0.5219, 0.0273, 0.4194], ["Si", 0.7187, 0.2402, 0.4216], ["Si", 0.4798, 0.4666, 0.4202], ["Si", 0.749, 0.7663, 0.4155], ["Si", 0.1274, 0.3754, 0.3795], ["Si", 0.3724, 0.1266, 0.3794], ["Si", 0.1203, 0.8744, 0.3793], ["Si", 0.3775, 0.6257, 0.3828], ["Si", 0.6176, 0.3702, 0.3755], ["Si", 0.871, 0.1311, 0.3825], ["Si", 0.6187, 0.8832, 0.3757], ["Si", 0.8683, 0.6196, 0.3801], ["Si", 0.9993, 0.2502, 0.3383], ["Si", 0.2483, 0.999, 0.3377], ["Si", 0.9959, 0.7467, 0.3371], ["Si", 0.2535, 0.5016, 0.3376], ["Si", 0.4947, 0.2453, 0.3349], ["Si", 0.7521, 0.0051, 0.3364], ["Si", 0.4966, 0.7488, 0.3372], ["Si", 0.7481, 0.4967, 0.3366], ["Si", 0.125, 0.125, 0.2948], ["Si", 0.375, 0.375, 0.2948], ["Si", 0.125, 0.625, 0.2948], ["Si", 0.375, 0.875, 0.2948], ["Si", 0.625, 0.125, 0.2948], ["Si", 0.875, 0.375, 0.2948], ["Si", 0.625, 0.625, 0.2948], ["Si", 0.875, 0.875, 0.2948], ["Si", 0.0, 0.0, 0.2527], ["Si", 0.25, 0.25, 0.2527], ["Si", 0.0, 0.5, 0.2527], ["Si", 0.25, 0.75, 0.2527], ["Si", 0.5, 0.0, 0.2527], ["Si", 0.75, 0.25, 0.2527], ["Si", 0.5, 0.5, 0.2527], ["Si", 0.75, 0.75, 0.2527], ["Si", 0.125, 0.375, 0.2106], ["Si", 0.375, 0.125, 0.2106], ["Si", 0.125, 0.875, 0.2106], ["Si", 0.375, 0.625, 0.2106], ["Si", 0.625, 0.375, 0.2106], ["Si", 0.875, 0.125, 0.2106], ["Si", 0.625, 0.875, 0.2106], ["Si", 0.875, 0.625, 0.2106], ["Si", 0.0, 0.25, 0.1684], ["Si", 0.25, 0.0, 0.1684], ["Si", 0.0, 0.75, 0.1684], ["Si", 0.25, 0.5, 0.1684], ["Si", 0.5, 0.25, 0.1684], ["Si", 0.75, 0.0, 0.1684], ["Si", 0.5, 0.75, 0.1684], ["Si", 0.75, 0.5, 0.1684], ["Si", 0.125, 0.125, 0.1263], ["Si", 0.375, 0.375, 0.1263], ["Si", 0.125, 0.625, 0.1263], ["Si", 0.375, 0.875, 0.1263], ["Si", 0.625, 0.125, 0.1263], ["Si", 0.875, 0.375, 0.1263], ["Si", 0.625, 0.625, 0.1263], ["Si", 0.875, 0.875, 0.1263], ["Si", 0.0021, 0.9964, 0.0824], ["Si", 0.2562, 0.2446, 0.0831], ["Si", 0.9968, 0.5043, 0.0854], ["Si", 0.2434, 0.757, 0.0882], ["Si", 0.5008, 0.9994, 0.0818], ["Si", 0.7516, 0.2486, 0.0836], ["Si", 0.506, 0.4957, 0.0854], ["Si", 0.7523, 0.7494, 0.0822], ["Si", 0.1266, 0.3772, 0.047], ["Si", 0.3808, 0.1255, 0.0356], ["Si", 0.1255, 0.8651, 0.0407], ["Si", 0.3755, 0.6323, 0.0532], ["Si", 0.63, 0.3767, 0.0399], ["Si", 0.8758, 0.1228, 0.0403], ["Si", 0.6217, 0.8678, 0.0383], ["Si", 0.8867, 0.6341, 0.0394], ["Si", 0.9866, 0.278, 0.005], ["Si", 0.2727, 0.9668, 0.0006], ["Si", 0.0481, 0.7126, 0.9893], ["Si", 0.2485, 0.5184, 0.0125], ["Si", 0.5358, 0.2333, 0.9951], ["Si", 0.7287, 0.0164, 0.999], ["Si", 0.4651, 0.7518, 0.0024], ["Si", 0.7799, 0.4843, 0.0011], ["O", 0.3799, 0.9754, 0.8111], ["Ga", 0.2878, 0.1281, 0.6864], ["O", 0.0285, 0.6173, 0.8687], ["O", 0.9614, 0.2151, 0.6093], ["O", 0.2141, 0.4399, 0.83], ["O", 0.0089, 0.8829, 0.5552], ["Ga", 0.9285, 0.4662, 0.6391], ["Ta", 0.71, 0.6925, 0.6307], ["O", 0.17, 0.2478, 0.6752], ["O", 0.4938, 0.6428, 0.9672], ["O", 0.5888, 0.1238, 0.7864], ["O", 0.6818, 0.3353, 0.5465], ["O", 0.0666, 0.6217, 0.5335], ["O", 0.578, 0.5702, 0.5377], ["Ta", 0.0469, 0.259, 0.9028], ["O", 0.2007, 0.2005, 0.8907], ["Ta", 0.684, 0.445, 0.5021], ["O", 0.0679, 0.8193, 0.9519], ["O", 0.6326, 0.1228, 0.9806], ["O", 0.0316, 0.249, 0.7526], ["O", 0.2234, 0.2058, 0.465], ["Ga", 0.5643, 0.1868, 0.8944], ["Ta", 0.5319, 0.2372, 0.6287], ["O", 0.0607, 0.5205, 0.7595], ["O", 0.1703, 0.6202, 0.986], ["O", 0.2547, 0.7216, 0.7667], ["O", 0.8556, 0.3655, 0.8914], ["O", 0.4391, 0.5071, 0.7886], ["O", 0.4092, 0.1343, 0.6468], ["O", 0.7872, 0.3691, 0.6323], ["O", 0.5862, 0.5797, 0.6274], ["O", 0.1969, 0.0218, 0.9603], ["O", 0.6365, 0.6442, 0.7373], ["O", 0.0236, 0.2821, 0.8432], ["Ga", 0.7448, 0.3634, 0.846], ["O", 0.9769, 0.0925, 0.9049], ["Ga", 0.7435, 0.1519, 0.7721], ["O", 0.6932, 0.5253, 0.8232], ["O", 0.275, 0.6736, 0.852], ["O", 0.4748, 0.3553, 0.5935], ["Ta", 0.208, 0.1841, 0.5258], ["O", 0.8575, 0.6163, 0.6445], ["Ta", 0.679, 0.7354, 0.5175], ["O", 0.8084, 0.6348, 0.8809], ["O", 0.5562, 0.4848, 0.4635], ["O", 0.8251, 0.1121, 0.5443], ["O", 0.0829, 0.4476, 0.6153], ["O", 0.3699, 0.373, 0.4341], ["Ta", 0.1109, 0.3929, 0.7241], ["O", 0.8611, 0.86, 0.4262], ["O", 0.5239, 0.8152, 0.5229], ["O", 0.1607, 0.3677, 0.5217], ["O", 0.2802, 0.7992, 0.463], ["O", 0.3862, 0.111, 0.7337], ["Ta", 0.6332, 0.6721, 0.86], ["O", 0.6743, 0.1623, 0.6085], ["O", 0.3718, 0.8594, 0.9844], ["Ga", 0.1181, 0.2708, 0.6203], ["Ga", 0.9243, 0.7392, 0.8501], ["Ga", 0.8066, 0.879, 0.7859], ["O", 0.5202, 0.3038, 0.9477], ["O", 0.6583, 0.8133, 0.6678], ["Ga", 0.5981, 0.7919, 0.7198], ["O", 0.7857, 0.9491, 0.9568], ["O", 0.6233, 0.1301, 0.4357], ["Ta", 0.9237, 0.9853, 0.5211], ["Ta", 0.2991, 0.0917, 0.8516], ["O", 0.9629, 0.6284, 0.9552], ["Ta", 0.9984, 0.1705, 0.8013], ["Ga", 0.6084, 0.5228, 0.7727], ["O", 0.6914, 0.0706, 0.8863], ["O", 0.8173, 0.2605, 0.8074], ["O", 0.6357, 0.8058, 0.9023], ["Ga", 0.4934, 0.5201, 0.5836], ["O", 0.2609, 0.3519, 0.7468], ["Ta", 0.3708, 0.8861, 0.5048], ["O", 0.6981, 0.4058, 0.7433], ["Ga", 0.1212, 0.7606, 0.5596], ["Ta", 0.0887, 0.9592, 0.9188], ["Ta", 0.7607, 0.9232, 0.8995], ["O", 0.9909, 0.9996, 0.4672], ["Ta", 0.8133, 0.2488, 0.581], ["O", 0.9074, 0.3825, 0.5509], ["O", 0.0934, 0.7741, 0.7145], ["O", 0.2033, 0.9459, 0.8779], ["O", 0.9487, 0.7658, 0.7925], ["O", 0.7781, 0.1782, 0.7167], ["O", 0.6749, 0.7295, 0.4579], ["O", 0.9325, 0.8746, 0.886], ["O", 0.071, 0.4392, 0.9124], ["O", 0.2728, 0.8088, 0.5454], ["O", 0.4287, 0.0927, 0.8898], ["O", 0.4389, 0.8575, 0.7306], ["Ga", 0.0754, 0.6865, 0.7621], ["O", 0.7902, 0.872, 0.5122], ["O", 0.0516, 0.2395, 0.962], ["O", 0.5897, 0.3153, 0.6758], ["O", 0.1243, 0.6307, 0.4343], ["O", 0.9825, 0.4595, 0.4625], ["O", 0.0605, 0.1145, 0.5305], ["O", 0.5958, 0.318, 0.8643], ["O", 0.6628, 0.9104, 0.7559], ["O", 0.5492, 0.5653, 0.8929], ["O", 0.8707, 0.0369, 0.7877], ["O", 0.1095, 0.707, 0.6138], ["Ta", 0.8958, 0.5252, 0.9165], ["O", 0.9334, 0.3958, 0.6931], ["Ta", 0.4664, 0.4861, 0.9412], ["O", 0.7499, 0.3256, 0.4627], ["Ta", 0.0246, 0.465, 0.519], ["O", 0.8874, 0.382, 0.9887], ["O", 0.321, 0.0461, 0.5233], ["O", 0.7902, 0.579, 0.5081], ["O", 0.1389, 0.0845, 0.8134], ["O", 0.2309, 0.2224, 0.5827], ["Ta", 0.7582, 0.3335, 0.6964], ["Ga", 0.369, 0.6653, 0.8049], ["Ga", 0.3356, 0.3718, 0.7962], ["O", 0.3541, 0.4467, 0.9846], ["O", 0.3083, 0.7064, 0.6673], ["O", 0.3324, 0.5591, 0.5956], ["O", 0.3556, 0.2266, 0.8217], ["O", 0.4615, 0.9646, 0.4596], ["O", 0.236, 0.9668, 0.6879], ["O", 0.7443, 0.5182, 0.9523], ["Ta", 0.4774, 0.0084, 0.7661], ["O", 0.7583, 0.8221, 0.8372], ["O", 0.7242, 0.7493, 0.5774], ["Ta", 0.1911, 0.5396, 0.8734], ["Ta", 0.2609, 0.8124, 0.709], ["Ta", 0.2108, 0.588, 0.6334], ["O", 0.5211, 0.7245, 0.8198], ["O", 0.3281, 0.4897, 0.9081], ["O", 0.1751, 0.5065, 0.6848]]}, "definitions": "The barrier for holes is the channel's valence edge less the insulator's, and that for electrons is the insulator's conduction edge less the channel's. By our own rule, the glass's valence edge passes over one filled level for every 20 anions, which in oxides usually puts it 0.2 to 0.7 eV under the highest, and with nitrogen can put it further. Its conduction edge passes over up to as many empty levels that are spread over fewer than ten atoms.", "run_times": ["r²SCAN and HSE06 on the channel's crystal in our DFT code (8 atoms): 26 s on 16 vCPUs (Intel Xeon).", "melt, quench and vibrations of the glass with PET-MAD, 6 runs (105 atoms): 2,636 to 2,889 s each on 4 vCPUs (AMD EPYC).", "r²SCAN relaxation of the glass in our DFT code, 6 runs (105 atoms): 192 to 932 s each on 16 vCPUs (AMD EPYC, Intel Xeon).", "levels of the glass in our DFT code, once with HSE06 and twice with dielectric-dependent PBE0, 6 runs (105 atoms): 303 to 545 s each on 16 vCPUs (AMD EPYC, Intel Xeon).", "melt and quench of the insulator on the channel with PET-MAD, 10 runs (222 atoms): 634 to 1,440 s each on 16 vCPUs (AMD EPYC, Intel Xeon).", "r²SCAN relaxation of the stack in our DFT code, 10 runs (222 atoms): 136 to 588 s each on 16 vCPUs (AMD EPYC, Intel Xeon)."]}